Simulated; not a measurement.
{"formula": "AgPd(IO3)3", "space_group": "P-1", "property": "relaxed structure and ground state", "method": {"name": "RPBE", "program": "dft", "in_general": "The crystal is relaxed with density functional theory in a plane-wave PAW code, using RPBE, a GGA functional, with spin. DFT starts from a learned potential's guess (PET-MAD or PET-OMat) where that lies near the starting structure, and from the starting structure too where the guess goes far. A few collinear magnetic orders are tried wherever a moment survives, and the relaxation keeps the starting symmetry unless such an order lowers it. All this is at 0 K, for perfectly ordered crystals, without zero-point energy, spin–orbit coupling, a Hubbard U or long-range dispersion forces."}, "structure": {"cell": {"a": 7.977, "b": 9.388, "c": 8.974, "alpha": 63.15, "beta": 80.05, "gamma": 87.48}, "sites": [["Ag", "2i", 0.3853, 0.1012, 0.1843], ["Pd", "1a", 0, 0, 0], ["Pd", "1b", 0, 0, 0.5], ["I", "2i", 0.2689, 0.702, 0.7214], ["I", "2i", 0.2396, 0.2237, 0.5971], ["I", "2i", 0.294, 0.7391, 0.1914], ["O", "2i", 0.0687, 0.2053, 0.7807], ["O", "2i", 0.153, 0.8954, 0.6776], ["O", "2i", 0.1022, 0.216, 0.4493], ["O", "2i", 0.2279, 0.6113, -0.0504], ["O", "2i", 0.2488, 0.9368, 0.0123], ["O", "2i", 0.2736, 0.4368, 0.5013], ["O", "2i", 0.3293, 0.8214, 0.3361], ["O", "2i", 0.4866, 0.2771, 0.8965], ["O", "2i", 0.4907, 0.7801, 0.6658]], "relaxed_in": "RPBE", "starting_structure": "a measured one from the Crystallography Open Database", "before_relaxation": {"space_group": "P-1", "cell": {"a": 7.315, "b": 7.991, "c": 8.575, "alpha": 63.75, "beta": 76.59, "gamma": 82.27}, "sites": [["Ag", "2i", 0.3167, 0.1786, 0.1575], ["Pd", "1a", 0, 0, 0], ["Pd", "1b", 0, 0, 0.5], ["I", "2i", 0.2465, 0.644, 0.768], ["I", "2i", 0.2798, 0.2091, 0.603], ["I", "2i", 0.3058, 0.7156, 0.2144], ["O", "2i", 0.0791, 0.2238, 0.7721], ["O", "2i", 0.0894, 0.8586, 0.731], ["O", "2i", 0.1405, 0.2263, 0.4422], ["O", "2i", 0.2136, 0.5601, 0.0035], ["O", "2i", 0.2738, 0.9311, 0.0134], ["O", "2i", 0.3214, 0.4513, 0.5092], ["O", "2i", 0.325, 0.8335, 0.3455], ["O", "2i", 0.4461, 0.3266, 0.8576], ["O", "2i", 0.4625, 0.7641, 0.6871]]}}, "values": {"volume_Å3_per_atom": 21.08, "density_g_per_cm3": 4.16, "formation_energy_eV_per_atom": -0.145, "band_gap_eV": 1.53, "least_direct_gap_eV": 1.54, "magnetic_order": "none"}, "measured": ["Measured at 173 K: a = 7.315 Å, b = 7.991 Å, c = 8.575 Å, α = 63.75°, β = 76.59° and γ = 82.27° (Sun et al., Inorganic Chemistry, 2010; COD 4316839). The relaxed volume is 35.0% larger. In the measured cell, the relaxed fractional coordinates put the farthest atom 0.73 Å from its measured place. One Ag atom's 6 nearest O in the measured crystal lie at a mean of 2.61 Å, and in the relaxed one the same atoms lie at a mean of 3.02 Å. One I atom's 3 nearest O in the measured crystal lie at a mean of 1.82 Å, and in the relaxed one the same atoms lie at a mean of 1.86 Å. Either the calculation or the measurement may be at fault, since published coordinates are often much less sure than the cell."], "notes_on_the_results": {"notes": ["Relaxed AgPd(IO₃)₃: space group P-1, 28 atoms in the primitive cell, 21.08 Å³ per atom, 4.16 g/cm³", "Neighbours: Ag has 4 O (2 at 2.37, 1 at 2.44 and 1 at 2.97 Å) [AgO₄, with angles of 62 to 176°; 1 more O at 3.23 Å]. Pd1 and Pd2 have 4 O at 2.04 to 2.05 Å [PdO₄ square]. I1, I2 and I3 have 3 O at 1.80 to 1.91 Å [IO₃ trigonal pyramid]. O1, O2 and O3 have 1 I at 1.89 to 1.91 Å and 1 Pd at 2.04 Å (I–O–Pd 118 to 125°). O4 and O6 have 1 I at 1.80 Å. O5 has 1 I at 1.90 Å, 1 Pd at 2.05 Å (I–O–Pd 118°) and 1 Ag at 2.97 Å. O7, O8 and O9 have 1 I at 1.82 to 1.85 Å and 1 Ag at 2.37 to 2.44 Å (I–O–Ag 111 to 124°). The shortest Ag–Pd distance is 3.63 Å.", "The strongest bonds, judged by their lengths, form layers, and the shortest contact between those is I–O at 2.93 Å.", "DFT ends in this structure from a learned potential's guess, which lay near the starting structure.", "Formation energy: −0.145 eV per atom, from fcc Ag (space group Fm-3m), fcc Pd (space group Fm-3m, ferromagnetic in RPBE, unlike the real metal), solid I₂ (space group Cmce) and O₂ molecules.", "Magnetism: no moments survive from a start with parallel spins.", "Band gap (RPBE): 1.53 eV, indirect, from the zone-boundary point k = (0.5, 0.5, 0.5) to the zone-boundary point k = (0.5, 0, 0). The least direct gap is 1.54 eV, at the zone-boundary point k = (0.5, 0, 0). Here k is in the reciprocal axes of the conventional cell."]}, "run_times": {"this_calculation": ["The learned potential PET-MAD, first guess at the structure, which DFT may not use (28 atoms): 18 s on 4 vCPUs (Intel Xeon).", "RPBE single point (28 atoms, 3×3×3 k-mesh, spin-polarised): 9 s on 16 vCPUs (AMD EPYC).", "RPBE relaxation, 3 runs (28 atoms): from 7 s (3×3×3 k-mesh, 2 steps) to 46 s (3×3×3 k-mesh, 14 steps) on 16 vCPUs (AMD EPYC), summing to 70 s.", "RPBE single point with band energies, 2 runs (28 atoms, 3×3×3 k-mesh): 21 s (bands at 45 k-points) and 33 s (bands at 107 k-points) on 16 vCPUs (AMD EPYC).", "Together these used 37 vCPU-minutes."]}}